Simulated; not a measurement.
{"formula": "RbTlCdBr6", "space_group": "P312", "property": "Bader charges", "method": {"name": "r²SCAN+rVV10, with Bader's analysis of the density", "program": "our DFT code", "known_error": "In our tests on over 100 crystals, our DFT code's and VASP's mean charges of an element differed by 0.01 e in the median, and by about 0.3 e at most, in perchlorates, where our DFT code's match a calculation with all the electrons."}, "notes": ["A Bader charge is not an oxidation state: in a salt it's usually smaller, and in an alloy it also counts how the atoms share the space.", "Our own script averages the atoms' charges, and gives any maximum of the density on a bond between two like atoms of a non-metal or metalloid to those atoms.", "The values leave out spin–orbit coupling.", "The remaining notes are on the crystal's structure and ground state.", "The gap of a halide in r²SCAN+rVV10 is typically 25 to 35% too narrow, by our tests.", "With spin–orbit coupling a gap in r²SCAN+rVV10 is usually too narrow, so it needn't be nearer the real one than the gap without."], "values": {"mean_charges_e": {"Rb": 0.86, "Tl": 1.18, "Cd": 1.1, "Br": -0.52}, "mean_basin_volumes_Å3": {"Rb": 29.7, "Tl": 19.6, "Cd": 17.0, "Br": 40.6}}, "structure": {"cell": {"a": 7.13, "c": 7.357}, "sites": [["Rb", "1a", 0, 0, 0], ["Tl", "1d", "1/3", "2/3", 0.5], ["Cd", "1f", "2/3", "1/3", 0.5], ["Br", "6l", 0.0007, 0.3728, 0.2808]], "relaxed_in": "r²SCAN+rVV10", "starting_structure": "a calculated one from the Alexandria database"}, "ground_state": {"method": "r²SCAN+rVV10", "program": "our DFT code", "energy_above_hull_meV_per_atom": 31, "magnetic_order": "none"}, "notes_on_the_results": {"notes": ["The basins leave out 4% of the cell, where the density is under 0.001 electrons per bohr³."]}, "run_times": {"this_property": ["Our DFT code, r²SCAN+rVV10 single point with Bader charges (9 atoms, 150 k-points): 26 s on 4 vCPUs (Intel Xeon)."]}}